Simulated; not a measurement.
{"film": "organosilicate glass (SiCOH) with CH₂ as a quarter of its bridges", "guest": "Mn", "method": "Plane-wave PAW DFT in our DFT code, at Γ, in fixed periodic cells with one added atom of the guest. Many starts were proposed by a learned potential, and r²SCAN found every structure here, with a cutoff of 330 eV, coarse grids and a held total spin. Energies are single points at those structures, with a free spin and the program's search for lower electronic states, in r²SCAN, r²SCAN+rVV10 and PBEsol at 570 eV, and in HSE06 and DD-PBE0 at 510 eV. (The cutoffs are smooth, and the program's warnings quote their upper ends, 10% higher.) Another method may prefer another site, spin or path than r²SCAN's. DD-PBE0 is PBE0 with 1/ε∞ of exact exchange, here 0.44. A full shell with a wide gap was tested for a magnetic state only in r²SCAN. There is no spin–orbit coupling, and no thermal or zero-point term. A cell's highest filled and lowest empty Kohn–Sham levels are given where they lie at the guest, shifted for its images, which can put them outside the gap.", "cells": "The film is modelled by 5 periodic cells, with no surface, which were chosen from 12 for a low energy and a wide gap. Each was built from chosen groups, with no dangling bond, by Wooten, Winer and Weaire's bond switching on our own rough springs, at a chosen 1.75 g/cm³, so its chemistry is assumed, and a deposited film has more defects. The learned potential PET-MAD-S 1.6 then relaxed each, with or without a brief anneal, and kept whichever of 50 or more local disturbances lowered it, and r²SCAN+rVV10 relaxed it to zero stress. This record uses 3 of them.", "check_against_measurements": "We found no measured energy of solution or charge level to check these against. Ten ions' bonds in silica, two silicate glasses and As₂Se₃ were a mean of 3.7% from those in X-ray absorption, and mostly too long, which missed our mark of 3%. The measured ions have compensating charges nearby, which these lack, and six are in a glass of another composition.", "known_errors": "Cells scatter by a median 0.14 eV, and in 10 trials another seed's first search moved the stablest energy by a mean of 0.15 eV (each about 6% of a typical one), and at worst by 0.65 eV. In cells four times as large, 9 energies at charge +1 moved by a mean of 0.02 eV (about 1%), 16 at +2 by 0.10 eV (2%), and 10 at higher charges by 0.25 eV (5%), and at worst by 0.53 eV. About a tenth of charged sites have a potential that is centred away from the guest, and can be further off. VASP's r²SCAN, at the same structures, differed from 21 energies of solution by a mean of 0.04 eV (1.5%). A search twice as hard found a site over 0.1 eV lower for 16 of 81 charges, and ended that much higher for 3. Real films have rarer and deeper sites, and other defects, than a few small cells do, and their density may differ.", "film_alone": {"atoms_in_a_cell": {"Si": 32, "C": 16, "O": 48, "H": 32}, "density_g_per_cm3": 1.85, "r²SCAN_permittivity_at_Γ_as_a_median_of_three_cells": {"static": 3.51, "optical": 2.25}, "gap_at_Γ_eV": {"r²SCAN": 5.6, "r²SCAN+rVV10": 5.43, "PBEsol": 5.04, "HSE06": 6.34, "DD-PBE0": 8.67}}, "definitions": "An energy of solution is that of moving one atom from its own crystal (Mn started in its antiferromagnetic tetragonal (γ) form, which in r²SCAN and r²SCAN+rVV10 slides to bcc, relaxed in each semilocal method on a dense mesh), or from the vacuum, to the lowest site found in a cell. Any electrons go to or from the middle of that method's gap. A real contact sets another Fermi level, and each eV higher adds the charge × 1 eV, so a negative energy needn't mean that the metal dissolves. A charge is the whole cell's, and needn't be the guest's oxidation state. Its images are corrected by Kumagai and Oba's scheme. Charges from 0 to +3 were tried. A learned potential relaxed over 100 starts in a cell, in its voids and its bonds, and at each charge r²SCAN relaxed the lowest few and some others. The guest replaces no atom, so a slow reaction with the film could end lower. A charge has values only if r²SCAN leaves no loose electron, hole or spin in the film in at least half of the cells, though the film's own bonds may take up or give a pair of electrons. A level under 0 or over the gap lies in a band. Two of the film's atoms count as bonded up to 0.33 Å over their covalent radii's sum, unless both are Si, Ge, B or P and they share two or more N, O or C neighbours. A bond is listed as broken or made only if their distance also changes by over 0.5 Å, and a metal's contacts with metals, Si or Ge aren't listed.", "stablest_charge_at_mid-gap": {"r²SCAN": "0", "r²SCAN+rVV10": "0", "PBEsol": "0", "HSE06": "0", "DD-PBE0": "+1"}, "its_mean_energy_of_solution_eV": {"from_its_crystal": {"r²SCAN": 1.97, "r²SCAN+rVV10": 1.94, "PBEsol": 3.16}, "from_the_free_atom": {"r²SCAN": -1.25, "r²SCAN+rVV10": -1.52, "PBEsol": -1.4, "HSE06": -0.74, "DD-PBE0": -0.74}}, "references'_moments_μB": {"the_free_atom": 5.0, "an_atom_of_its_crystal": {"r²SCAN": 3.7, "r²SCAN+rVV10": 3.7, "PBEsol": 0.9}}, "mean_charge_levels_over_the_valence_edge_eV": {"r²SCAN": {"+2/+1": 1.99, "+1/0": 2.26}, "r²SCAN+rVV10": {"+2/+1": 2.0, "+1/0": 2.26}, "PBEsol": {"+2/0": 1.93}, "HSE06": {"+2/+1": 2.63, "+1/0": 2.91}, "DD-PBE0": {"+2/+1": 3.99, "+1/0": 4.37}}, "methods_agree_on": {"the_stablest_charge": false, "the_sign_from_its_crystal": true, "the_sign_from_the_free_atom": true}, "by_charge": {"0": {"mean_from_its_crystal_eV": {"r²SCAN": 1.97, "r²SCAN+rVV10": 1.94, "PBEsol": 3.16}, "mean_from_the_free_atom_eV": {"r²SCAN": -1.25, "r²SCAN+rVV10": -1.52, "PBEsol": -1.4, "HSE06": -0.74, "DD-PBE0": -0.71}, "r²SCAN_lowest_sites": {"cell 2": {"from_its_crystal_eV": 1.94, "film's_bonds_changed": {"broken": {"C–H": 1}}, "neighbours_Å": "H 1.68, C 2.12, O 2.32, O 2.52", "guest's_Bader_charge_e": 1.22, "cell's_moment_μB": 5.0, "guest's_Hirshfeld_moment_μB": 4.71, "highest_filled_level": {"over_the_film's_valence_edge_eV": 1.32, "share_on_the_guest": 0.53}, "lowest_empty_level": {"over_the_film's_valence_edge_eV": 4.91, "share_on_the_guest": 0.76}, "atoms_within_3.6_Å_of_the_guest_xyz": "H -1.08 -0.23 1.27; C 1.49 -0.46 -1.43; O 0.77 2.15 0.39; O -0.70 1.74 -1.69; H 1.76 0.51 -1.85; O -0.95 -1.18 -2.57; Si -0.08 2.96 -0.78; Si 0.66 -1.45 -2.72; H -0.44 -2.28 2.22; Si 2.92 -1.29 -0.76; O -3.05 -1.28 -0.91; O 2.07 -1.47 2.36; Si 2.18 2.41 1.28; O 2.53 1.09 2.17"}, "cell 3": {"from_its_crystal_eV": 1.99, "film's_bonds_changed": {"broken": {"C–H": 1}}, "neighbours_Å": "H 1.67, C 2.09, O 2.29", "guest's_Bader_charge_e": 1.2, "cell's_moment_μB": 5.0, "guest's_Hirshfeld_moment_μB": 4.72, "highest_filled_level": {"over_the_film's_valence_edge_eV": 1.49, "share_on_the_guest": 0.28}, "lowest_empty_level": {"over_the_film's_valence_edge_eV": 4.71, "share_on_the_guest": 0.78}, "atoms_within_3.6_Å_of_the_guest_xyz": "H -1.58 0.32 -0.44; C 1.98 0.49 -0.46; O 0.35 -1.60 1.60; H 2.57 -0.27 0.05; H -2.98 -0.82 0.19; Si 2.35 2.15 0.15; Si 2.27 0.35 -2.22; O 1.26 2.69 1.26; Si 1.23 -0.94 2.85; O 0.64 0.54 3.20; O 1.64 -1.06 -2.74; Si -0.03 -3.18 1.20; O 0.77 -3.48 -0.16"}}}, "+1": {"mean_from_its_crystal_eV": {"r²SCAN": 2.52, "r²SCAN+rVV10": 2.4, "PBEsol": 3.89}, "mean_from_the_free_atom_eV": {"r²SCAN": -0.71, "r²SCAN+rVV10": -1.06, "PBEsol": -0.66, "HSE06": -0.48, "DD-PBE0": -0.74}, "r²SCAN_lowest_sites": {"cell 1": {"charge_correction_in_that_eV": 0.5, "film's_bonds_changed": "none", "neighbours_Å": "O 2.26, O 2.27", "guest's_Bader_charge_e": 0.91, "cell's_moment_μB": 6.0, "guest's_Hirshfeld_moment_μB": 5.62, "highest_filled_level": {"over_the_film's_valence_edge_eV": 1.06, "share_on_the_guest": 0.69}, "lowest_empty_level": {"over_the_film's_valence_edge_eV": 2.86, "share_on_the_guest": 0.89}, "atoms_within_3.6_Å_of_the_guest_xyz": "O -0.35 1.03 1.98; O 1.54 -1.51 0.71; O -0.94 2.75 0.16; H -1.07 -2.70 0.47; Si -0.31 2.69 1.67; Si 0.92 -2.52 1.94; O 2.96 -0.70 -1.37; Si 3.01 -1.61 -0.03; Si -0.20 0.28 3.48"}, "cell 2": {"from_its_crystal_eV": 2.54, "charge_correction_in_that_eV": 0.46, "film's_bonds_changed": "none", "neighbours_Å": "O 2.23, O 2.23, O 2.53", "guest's_Bader_charge_e": 0.91, "cell's_moment_μB": 6.0, "guest's_Hirshfeld_moment_μB": 5.53, "highest_filled_level": {"over_the_film's_valence_edge_eV": 1.2, "share_on_the_guest": 0.62}, "lowest_empty_level": {"over_the_film's_valence_edge_eV": 3.02, "share_on_the_guest": 0.9}}, "cell 3": {"from_its_crystal_eV": 2.45, "charge_correction_in_that_eV": 0.48, "film's_bonds_changed": "none", "neighbours_Å": "O 2.16, O 2.34, O 2.43", "guest's_Bader_charge_e": 0.91, "cell's_moment_μB": 6.0, "guest's_Hirshfeld_moment_μB": 5.5, "highest_filled_level": {"over_the_film's_valence_edge_eV": 1.2, "share_on_the_guest": 0.6}, "lowest_empty_level": {"over_the_film's_valence_edge_eV": 3.0, "share_on_the_guest": 0.9}, "atoms_within_3.6_Å_of_the_guest_xyz": "O 1.38 -0.69 1.51; O -0.17 2.26 0.58; O 1.94 1.38 -0.49; H 1.59 -0.96 -2.14; Si 1.00 2.73 -0.48; O 1.13 -2.86 -0.03; H -2.10 -1.93 -1.36; Si 2.03 -2.20 1.14; O 0.85 1.59 2.86; Si 1.80 0.27 2.89; Si -0.19 2.64 2.21; O 0.29 2.93 -1.90; C 2.66 -0.76 -2.23; Si 3.09 0.90 -1.59"}}}, "+2": {"mean_from_its_crystal_eV": {"r²SCAN": 3.32, "r²SCAN+rVV10": 3.12, "PBEsol": 4.33}, "mean_from_the_free_atom_eV": {"r²SCAN": 0.1, "r²SCAN+rVV10": -0.34, "PBEsol": -0.22, "HSE06": 0.07, "DD-PBE0": -0.4}, "r²SCAN_lowest_sites": {"cell 1": {"charge_correction_in_that_eV": 1.8, "film's_bonds_changed": "none", "neighbours_Å": "O 2.00, O 2.20, O 2.21, O 2.26, O 2.35, O 2.37", "guest's_Bader_charge_e": 1.56, "cell's_moment_μB": 5.0, "guest's_Hirshfeld_moment_μB": 4.58, "lowest_empty_level": {"over_the_film's_valence_edge_eV": 1.95, "share_on_the_guest": 0.86}, "atoms_within_3.6_Å_of_the_guest_xyz": "O 1.52 0.52 -1.20; O -2.19 0.10 0.25; O -0.91 -2.01 -0.11; O 0.37 -0.11 2.23; O -1.01 1.76 -1.19; O 1.16 1.86 0.90; Si -2.23 -1.45 0.74; Si 2.08 1.96 -0.48; Si -2.53 1.53 -0.55; Si 0.98 1.44 2.49; O 1.53 -2.69 0.40; O -1.84 -1.48 2.28; Si 2.03 -0.21 -2.61; Si 0.13 -3.33 -0.14; Si -0.46 -1.26 3.09; O 1.42 -1.68 -2.61"}, "cell 2": {"from_its_crystal_eV": 3.78, "charge_correction_in_that_eV": 1.79, "film's_bonds_changed": "none", "neighbours_Å": "O 2.08, O 2.09, O 2.18, O 2.19, O 2.35", "guest's_Bader_charge_e": 1.54, "cell's_moment_μB": 5.0, "guest's_Hirshfeld_moment_μB": 4.58, "lowest_empty_level": {"over_the_film's_valence_edge_eV": 1.37, "share_on_the_guest": 0.86}, "atoms_within_3.6_Å_of_the_guest_xyz": "O -1.90 -0.76 -0.40; O 0.68 1.98 0.08; O -0.85 -0.68 1.89; O 0.86 -0.85 -1.83; O 2.35 0.07 -0.06; Si -2.38 -0.65 1.20; Si 2.24 -1.28 -1.01; H 1.89 0.43 2.06; Si 2.34 1.74 -0.08; H -1.84 1.72 -1.57; O 1.80 -2.51 -0.06; Si -0.41 3.27 -0.22; C -1.98 2.53 -0.84; Si 0.19 -0.91 3.25; O -3.03 0.81 1.28; Si -0.02 -1.06 -3.24; C 1.53 0.35 3.07; O -0.66 -3.40 -0.30; Si -2.62 -1.59 -1.69; O -1.44 -1.66 -2.80"}, "cell 3": {"from_its_crystal_eV": 2.97, "charge_correction_in_that_eV": 1.73, "film's_bonds_changed": "none", "neighbours_Å": "O 2.08, O 2.15, H 2.18, O 2.24, O 2.29, O 2.49", "guest's_Bader_charge_e": 1.56, "cell's_moment_μB": 5.0, "guest's_Hirshfeld_moment_μB": 4.6, "lowest_empty_level": {"over_the_film's_valence_edge_eV": 1.57, "share_on_the_guest": 0.86}}}}}, "charges_with_no_value": {"+3": "In r²SCAN a hole lies in the film, or in a new bond between its anions, in most or all of the cells."}, "doubts": ["Some of these results are doubtful; see the notes after them."], "notes_on_the_results": {"doubts": ["No lower charge than the stablest was tried."]}, "run_times": ["the guest's starting places, by geometry alone, 3 runs: 16 to 49 s each on 4 vCPUs (AMD EPYC 9755, Intel Xeon).", "relaxations with a learned potential, and not DFT, 24 runs (129 atoms): 6 to 28 s each on one shared H100.", "relaxations at each charge, in r²SCAN at the searches' cutoff, in our DFT code, 3 runs (129 atoms): 215 to 253 s each on one H100.", "single points in r²SCAN, then r²SCAN+rVV10, then PBEsol, with the search for lower states, in our DFT code, 12 runs (128 to 129 atoms): 62 to 429 s each on 8 vCPUs (AMD EPYC, AMD EPYC 9755).", "single points in HSE06, then DD-PBE0, with the search for lower states, in our DFT code, 3 runs (128 atoms): 14 to 16 s each on one H200.", "single points in HSE06, then DD-PBE0, with the search for lower states, in our DFT code, 9 runs (129 atoms): 30 to 53 s each on one H100.", "relaxations of the film with the guest taken out, in r²SCAN at the searches' cutoff, in our DFT code, 3 runs (128 atoms): 194 to 399 s each on 4 vCPUs (AMD EPYC 9755).", "the free atom in r²SCAN, in our DFT code (1 atoms): 28 s on 8 vCPUs (AMD EPYC).", "the free atom in r²SCAN+rVV10, in our DFT code (1 atoms): 37 s on 8 vCPUs (AMD EPYC).", "the free atom in PBEsol, in our DFT code (1 atoms): 21 s on 8 vCPUs (AMD EPYC).", "the free atom in HSE06, in our DFT code (1 atoms): 31 s on 8 vCPUs (AMD EPYC).", "the free atom in DD-PBE0, in our DFT code (1 atoms): 77 s on 8 vCPUs (AMD EPYC 9755).", "the guest's own crystal, relaxed in r²SCAN, in our DFT code (2 atoms): 22 s on 8 vCPUs (AMD EPYC).", "the guest's own crystal, relaxed in r²SCAN+rVV10, in our DFT code (2 atoms): 30 s on 8 vCPUs (AMD EPYC).", "the guest's own crystal, relaxed in PBEsol, in our DFT code (2 atoms): 14 s on 8 vCPUs (AMD EPYC)."]}